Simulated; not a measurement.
{"formula": "LiAgHgI4", "space_group": "I-4", "property": "band gap under pressure", "method": {"name": "r²SCAN+rVV10, from cells of slightly less and more volume with the shape and atoms relaxed, at 0 K", "program": "dft", "known_error": "In our tests of r²SCAN on nine mostly stiff crystals without moments, the gap's dE/d ln V was on average 1.0 eV from the measured one and its dE/dP 7 meV per GPa, though a soft crystal's error per GPa can be many times that."}, "notes": ["The slopes leave out spin–orbit coupling, which can change them.", "The remaining notes are on the crystal's structure and ground state.", "r²SCAN+rVV10 puts Cu's and Ag's filled d levels too high, so such a compound's gap is typically 1 to 2 eV too narrow, and can close.", "With spin–orbit coupling a gap in r²SCAN+rVV10 is usually too narrow, so it needn't be nearer the real one than the gap without."], "caution": "Some of these results are doubtful; see the notes after them.", "values": {"gap_slope_with_pressure_meV_per_GPa": 1.1, "gap_slope_with_log_volume_eV": -0.02, "least_direct_gap_slope_with_log_volume_eV": -0.02, "hydrostatic_bulk_modulus_GPa": 16.9}, "structure": {"cell": {"a": 6.282, "c": 12.723}, "sites": [["Li", "2a", 0, 0, 0], ["Ag", "2c", 0, 0.5, 0.25], ["Hg", "2b", 0, 0, 0.5], ["I", "8g", 0.2256, 0.263, 0.8685]], "relaxed_in": "r²SCAN+rVV10", "starting_structure": "a calculated one, made by putting other elements into a structure from the Materials Project or the Crystallography Open Database and relaxing it with the learned potential PET-OMat"}, "ground_state": {"method": "r²SCAN+rVV10", "program": "dft", "energy_above_hull_meV_per_atom": 9, "band_gap_eV": 1.97, "band_gap_with_spin_orbit_eV": 1.72, "magnetic_order": "none"}, "notes_on_the_results": {"notes": ["With 2% less and more volume (steps of 0.02 in ln V), and the shape and atoms relaxed, the pressure changes by +0.35 and −0.32 GPa, which is a bulk modulus of 16.9 GPa. Each 1% of volume changes a by 0.30% and c by 0.41%.", "The r²SCAN+rVV10 gap changes by 0 meV when squeezed and by −1 meV when stretched, so dE/d ln V is −0.02 eV and dE/dP is 1.1 meV per GPa.", "The gap stays direct, so the least direct gap has nearly the same slope.", "A slope of under 1 eV in the volume is within the method's error, so even its sign is unsure."]}, "run_times": {"this_property": ["r²SCAN+rVV10 relaxation in a fixed cell, 7 runs (7 atoms, 144 k-points): from 6 s (1 step) to 19 s (4 steps) on 16 vCPUs (Intel Xeon), summing to 87 s.", "r²SCAN+rVV10 single point with band energies, 3 runs (7 atoms, 36 k-points, bands at 37 k-points): 16 to 24 s each on 4 vCPUs (Intel Xeon), summing to 56 s.", "Together these used 27 vCPU-minutes."]}}